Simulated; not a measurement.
{"formula": "WCrB2", "space_group": "I4_1md", "property": "altermagnetism and spin splitting", "method": {"name": "r²SCAN", "program": "dft", "known_error": "Its classing of a given order agreed with a second analysis for all 137 antiferromagnets in our tests, so it is as sure as the calculated order and structure."}, "notes": ["In the calculated order, spins are opposed in all of the Cr–Cr pairs at 3.05 Å and in none at 4.31 Å. The real crystal's pattern can be another.", "The values leave out spin–orbit coupling.", "The remaining notes are on the crystal's structure and ground state.", "r²SCAN puts the magnetic metals Cr, Fe and Co too low in energy beside many of their compounds, so one that has been made can seem unstable, most of all where that element is among its competing phases.", "r²SCAN can give a metal moments that are too large, or that the real one lacks, and can choose the wrong order."], "values": {"is_altermagnet": false, "largest_spin_moment_within_a_sphere_μB": 1.11}, "structure": {"cell": {"a": 3.045, "c": 16.294}, "sites": [["W", "4a", 0, 0, 0], ["Cr", "4a", 0, 0, 0.3944], ["B", "4a", 0, 0, 0.5441], ["B", "4a", 0, 0, 0.857]], "relaxed_in": "r²SCAN", "starting_structure": "a calculated one from the Open Quantum Materials Database"}, "ground_state": {"method": "r²SCAN", "program": "dft", "energy_above_hull_meV_per_atom": 4, "magnetic_order": "antiferromagnetic"}, "notes_on_the_results": {"notes": ["It isn't an altermagnet, since a translation takes one spin's atoms to the other's, which makes the two spins' bands the same at every k-point. None of the orders that were searched is one."]}}